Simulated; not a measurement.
{"formula": "Pd2PtIn", "space_group": "Pmmn", "property": "orbital make-up of the electronic states", "method": {"name": "r²SCAN, with Löwdin's projections of the states", "program": "our DFT code", "known_error": "In our tests on 61 crystals, our DFT code and VASP agreed within 0.05 eV on a centre and 1 point on a share nine times in ten, but another choice of orbitals often changes a share by 10 to 60% of itself, and typically moves a centre by 0.1 eV, or by 0.3 for an early metal's d and 0.7 for a metal's p."}, "notes": ["Our DFT code projects the states on free atoms' orbitals, made orthogonal by Löwdin's method, and our own script averages over energy, so counts and shares are approximate.", "A shell's centre is the mean energy of the middle 80% of its filled states, over all its element's atoms, and its marks are the means around their 10% and 90% points. Its count includes its share of the bonds, so a formally empty shell has one too.", "Energies are from the Fermi level, and states are counted down to −12 eV, or −17 for In 5s and In 5p. A shell may have gaps between its marks, so its centre is a mean and needn't be a level. Weight in a distant band can pull a mark far out, and the centre too.", "Densities of states are of both spins, and are converged to about 5%, except beside narrow peaks and in dips. Those at the Fermi level are averaged over about 0.1 eV, so beside a steep edge they take in its tail.", "The rest of the states lies in shells that aren't named, such as most elements' outer s, or in no orbital, as between the atoms. Most metals' empty p shells aren't projected on, so their neighbours' counts and shares take in part of that weight.", "These states are calculated without spin–orbit coupling, which would split In 5p and Pt 5d."], "caution": "The crystal's structure or ground state is in some doubt; see the notes after the results.", "values": {"filled_shells": {"Pd 4d": {"electrons_per_atom": 9.3, "centre_eV": -2.7, "lower_mark_eV": -4.7, "upper_mark_eV": -0.8}, "Pt 5d": {"electrons_per_atom": 9.1, "centre_eV": -2.7, "lower_mark_eV": -4.7, "upper_mark_eV": -0.7}, "In 5s": {"electrons_per_atom": 1.1, "centre_eV": -6.4, "lower_mark_eV": -8.2, "upper_mark_eV": -1.8}, "In 5p": {"electrons_per_atom": 2.0, "centre_eV": -3.86, "lower_mark_eV": -6.2, "upper_mark_eV": -1.0}}, "states_at_the_fermi_level_per_eV_per_atom": 0.39, "mean_states_per_eV_per_atom_in_ranges_from_the_fermi_level": {"−1.5 to 0 eV": 1.29, "−0.3 to 0 eV": 0.58, "0 to 0.3 eV": 0.35, "0 to 1.5 eV": 0.33}, "shares_at_the_fermi_level_percent": {"Pd 4d": 37, "Pt 5d": 29, "In 5p": 16, "In 5s": 4, "the rest": 13}, "states_at_the_fermi_level_per_eV_per_atom_of_its_element": {"Pd 4d": 0.29, "Pt 5d": 0.45, "In 5s": 0.067, "In 5p": 0.25}}, "structure": {"origin_choice": 2, "cell": {"a": 4.625, "b": 5.793, "c": 4.807}, "sites": [["Pd", "4e", 0.25, 0.5017, 0.175], ["Pt", "2a", 0.25, 0.25, 0.6841], ["In", "2b", 0.25, 0.75, 0.6734]], "relaxed_in": "r²SCAN", "starting_structure": "a calculated one from the Alexandria database"}, "ground_state": {"method": "r²SCAN", "program": "our DFT code", "energy_above_hull_meV_per_atom": 28, "magnetic_order": "none"}, "notes_on_the_results": {"notes": ["Within 1.5 eV of the Fermi level the density of states, per eV and atom and averaged over about 0.1 eV, is highest (2.11) at −1.25 eV. Within 1.5 eV of the Fermi level it is lowest (0.29) at the upper end of that range.", "The remaining notes are on the crystal's structure and ground state.", "Another structure of this formula, one from Alexandria in space group P4/mmm, lies 13 meV per atom below the crystal."]}, "run_times": {"this_property": ["Our DFT code, r²SCAN single point with density of states (8 atoms, 384 k-points, 2,352-point k-mesh for the density of states): 22 s on 16 vCPUs (AMD EPYC)."]}}